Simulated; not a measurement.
{"formula": "Pb(NH3)2Br2", "space_group": "C2/m", "property": "refractive index and optical absorption", "method": {"name": "r²SCAN+rVV10 by independent particles, moved to HSE06's gap, without excitons, local fields, phonons or spin–orbit coupling", "program": "dft", "known_error": "In our tests on 54 crystals with direct gaps over 1.2 eV, it missed the refractive index measured below the gap by 3% on average, while Abbe numbers were about a quarter too high, and absorption near the edge was often only half the measured."}, "notes": ["Local fields would lower the index and the absorption most for light polarised perpendicular to its chains. If p, d or f levels of Pb form a band edge, spin–orbit coupling mixes them, which can brighten a weak or forbidden transition, though not one that parity forbids, and can shrink the spread between polarisations.", "The onsets share the error of HSE06's gap. In our tests on ten halides of Tl or Pb, HSE06 without spin–orbit coupling missed the measured gap by 0.3 eV on average, either way.", "In our tests on five halides of Tl or Pb, HSE06's gap with the coupling was 0.4 to 1.0 eV narrower than the measured one.", "Coordinates of k are in the reciprocal axes of the conventional cell.", "The remaining notes are on the crystal's structure and ground state.", "Without spin–orbit coupling, the gap in r²SCAN+rVV10 of a halide of Tl or Pb is typically about 10% too narrow.", "With spin–orbit coupling a gap in r²SCAN+rVV10 is usually too narrow, so it needn't be nearer the real one than the gap without."], "caution": "Some of these results are doubtful; see the notes after them.", "structure": {"cell": {"a": 13.657, "b": 4.434, "c": 6.071, "beta": 97.42}, "sites": [["Pb", "2a", 0, 0, 0], ["N", "4i", 0.1381, 0, 0.349], ["H", "4i", 0.2048, 0, 0.2908], ["H", "8j", 0.1353, 0.1832, 0.449], ["Br", "4i", 0.3835, 0, 0.1882]], "relaxed_in": "r²SCAN+rVV10", "starting_structure": "a guess, made by putting other elements into another crystal's structure, and relaxing or resizing it with learned potentials"}, "values": {"refractive_index_at_long_wavelengths": 1.84, "electronic_permittivity": 3.39, "refractive_index_at_589_nm": 1.9, "refractive_index_at_589_nm_by_polarisation": {"at 42° from c": 1.76, "at 35° from a": 1.95, "along b": 1.97}, "birefringence_at_long_wavelengths": 0.179, "birefringence_at_589_nm": 0.212, "abbe_number": 20, "onset_of_direct_absorption_at_1_per_μm_eV": 4.24, "onset_above_band_gap_eV": 0.23, "onset_of_direct_absorption_at_10_per_μm_eV": 4.83, "direct_absorption_at_589_nm_per_μm": 0, "efficiency_of_an_ideal_solar_cell_0.5_μm_thick_by_direct_absorption_percent": 0.0}, "ground_state": {"method": "r²SCAN+rVV10", "program": "dft", "energy_above_hull_meV_per_atom": 0, "magnetic_order": "none"}, "notes_on_the_results": {"notes": ["Every transition is moved up by 0.60 eV, which makes the least direct gap 4.24 eV, as in HSE06. The band gap in HSE06 is 4.01 eV, and without phonons nothing is absorbed between the two.", "The transition across r²SCAN+rVV10's least direct gap, at the zone-boundary point k = (1, 0, −0.5), is weak: its Kane energy 2|p|²/m is 0.65 eV, as a mean over polarisations. The first transition at that point whose mean Kane energy is 1 eV or more lies 1.20 eV higher.", "Some polarisation reaches 1 per μm at 4.24 eV, and at 4.78 eV all of them do, a spread of 0.54 eV. The first polarisation lies at 38° from c and the last at 42° from c, 80° apart.", "Up to 11 eV, the mean ε₂, smoothed by 0.1 eV, has peaks of 5.0 at 5.5 eV and 7.9 at 6.3 eV.", "Spin–orbit coupling, which is left out, narrows the least direct gap by 0.45 eV, and may move the onsets by as much."]}, "run_times": {"this_property": ["HSE06 single point with band energies (11 atoms, 36 k-points, bands at 5 k-points): 9 s on 16 vCPUs (Intel Xeon).", "r²SCAN+rVV10 single point with independent-particle optics (11 atoms, 100 k-points, 60 bands, k·p interpolation between the k-points): 29 s on 4 vCPUs (AMD EPYC).", "r²SCAN+rVV10 single point with independent-particle optics (11 atoms, 100 k-points, 1 k-point for the optics, 21 empty bands): 17 s on 4 vCPUs (AMD EPYC).", "Together these used 5.5 vCPU-minutes."]}}